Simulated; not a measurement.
{"formula": "CsLiAm2O4", "space_group": "Cmcm", "property": "magnetic ground state among collinear orders", "method": {"name": "r²SCAN", "program": "dft", "known_error": "On compounds of Ce, Yb and the actinides in our tests, it told rightly whether a magnet has a net moment or is an antiferromagnet in 29 of 41, and gave moments to 30 of 43 that have no magnetic order."}, "notes": ["The moments are spins alone, and a site's is that within a sphere whose radius is about 0.4 of its atom's shortest bond.", "A label such as O1 counts that element's sites, in the structure's order.", "The values with spin–orbit coupling rest on a further run, with no atom moved and the spins started along c. All the others leave it out.", "The polarisation is averaged over about 0.1 eV.", "Nearly all the compounds of Am from which the hull is built are copies of like elements' compounds, so a missing competing phase is likelier than usual.", "A partly filled 5f shell has several states in r²SCAN, and a calculation can end in one that is up to 0.1 eV per atom above the lowest, with another gap and another ranking of the magnetic orders. In our tests against measurement, r²SCAN bound trivalent americium too weakly, by about 0.8 eV for each Am atom, and tetravalent by 0.4. So it can make americium divalent where it really isn't.", "The moments on americium are the spins alone, without the orbital moment. In trivalent americium, the usual kind, the orbital moment cancels the spin, so americium may really have no moment.", "r²SCAN can give a metal moments that are too large, or that the real one lacks, and can choose the wrong order."], "caution": "Some of these results are doubtful; see the notes after them.", "values": {"magnetic_order": "ferromagnetic", "kind_of_order_is_decided_in_this_method": true, "net_moment_μB_per_formula_unit": 12.0, "magnetisation_T": 1.07, "site_moments_μB": {"Am": 5.38, "O1": -0.1, "O2": -0.04, "O3": -0.08}, "spin_polarisation_at_fermi_level_percent": 100, "whole_band_gap_of_the_insulating_spin_eV": 4.4, "with_spin_orbit": {"sizes_of_spin_moments_μB": {"Am": 5.18}, "net_spin_moment_μB_per_formula_unit": 11.67}, "without_it_on_the_same_k_points": {"sizes_of_spin_moments_μB": {"Am": 5.38}, "net_spin_moment_μB_per_formula_unit": 12.0}, "list_of_orders": [{"order": "parallel spins", "energy_meV_per_magnetic_atom": 0}, {"order": "spins opposed in none of the Am–Am pairs at 3.47 Å, none at 3.65 Å, all at 4.63 Å and none at 5.01 Å", "energy_meV_per_magnetic_atom": 5.4}, {"order": "spins opposed in none of the Am–Am pairs at 3.47 Å, all at 3.65 Å, none at 4.63 Å and none at 5.01 Å", "energy_meV_per_magnetic_atom": 20}, {"order": "spins opposed in none of the Am–Am pairs at 3.47 Å, all at 3.65 Å, all at 4.63 Å and none at 5.01 Å", "energy_meV_per_magnetic_atom": 23}, {"order": "spins opposed in all of the Am–Am pairs at 3.47 Å, none at 3.65 Å, all at 4.63 Å and all at 5.01 Å", "energy_meV_per_magnetic_atom": 38}]}, "structure": {"cell": {"a": 3.612, "b": 12.193, "c": 11.903}, "sites": [["Cs", "4c", 0, 0.1008, 0.25], ["Li", "4c", 0, 0.821, 0.25], ["Am", "8f", 0, 0.3684, 0.0556], ["O", "4a", 0, 0, 0], ["O", "4c", 0, 0.3884, 0.25], ["O", "8f", 0, 0.241, 0.5974]], "relaxed_in": "r²SCAN", "starting_structure": "a guess, made by putting other elements into another crystal's structure, with its cell estimated from like compounds, by learned potentials and a fit to DFT's volumes"}, "ground_state": {"method": "r²SCAN", "program": "dft", "energy_above_hull_meV_per_atom": 0}, "notes_on_the_results": {"notes": ["By their coarse meshes of k-points, the list's energies can be several meV off.", "The pairs that O bridges at over 140° are Am–O–Am at 4.63 Å (168°) and 5.01 Å (180°).", "This is the lowest state found from 13 collinear starts. The list's distances and energies, per Am, are from rougher runs with fewer k-points, on the structure relaxed from parallel spins. With the full k-points, and relaxed only where that promised a gain, the best other state lies 5.3 meV per Am higher. The list leaves out further states, from +35 up.", "It is a half-metal, with its gap in the minority spin. r²SCAN puts the filled 5f levels of americium too high and the empty ones too low, which can close a gap, and then makes its magnetic order and spin polarisation unreliable. Such salts are usually insulators, so the real crystal may well have a gap.", "Spin–orbit coupling takes the ground state's density of states at the Fermi level from 0.24 to 0.29 per eV per atom."]}}